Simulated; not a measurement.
{"formula": "AmPt", "space_group": "Cmcm", "property": "orbital make-up of the electronic states", "method": {"name": "r²SCAN, with Löwdin's projections of the states", "program": "our DFT code", "known_error": "In our tests on 61 crystals, our DFT code and VASP agreed within 0.05 eV on a centre and 1 point on a share nine times in ten, but another choice of orbitals often changes a share by 10 to 60% of itself, and typically moves a centre by 0.1 eV, or by 0.3 for an early metal's d and 0.7 for a metal's p."}, "notes": ["Our DFT code projects the states on free atoms' orbitals, made orthogonal by Löwdin's method, and our own script averages over energy, so counts and shares are approximate.", "A shell's centre is the mean energy of the middle 80% of its filled states, over all its element's atoms, and its marks are the means around their 10% and 90% points. Its count includes its share of the bonds, so a formally empty shell has one too.", "Energies are from the Fermi level, and states are counted down to −12 eV, or −17 for Am 6d. A shell may have gaps between its marks, so its centre is a mean and needn't be a level. Weight in a distant band can pull a mark far out, and the centre too.", "In reality the 5f states of Am are much changed by spin–orbit coupling and by correlation, which are left out, so their figures are only a rough guide.", "Densities of states are of both spins, and are converged to about 5%, except beside narrow peaks and in dips. Those at the Fermi level are averaged over about 0.1 eV, so beside a steep edge they take in its tail.", "The rest of the states lies in shells that aren't named, such as most elements' outer s, or in no orbital, as between the atoms. Most metals' empty p shells aren't projected on, so their neighbours' counts and shares take in part of that weight.", "The d shell of Am is wide enough to take in part of the neighbours' states, so its weight in the filled states and at the Fermi level can be too high.", "These states are calculated without spin–orbit coupling, which would split Pt 5d.", "The remaining notes are on the crystal's structure and ground state.", "Nearly all the compounds of Am from which the hull is built are copies of like elements' compounds, so a missing competing phase is likelier than usual.", "A partly filled 5f shell has several states in r²SCAN, and a calculation can end in one that is up to 0.1 eV per atom above the lowest, with another gap and another ranking of the magnetic orders. In our tests, r²SCAN's volumes for metals with moments on americium ran from 4 to 15% too large. In our tests against measurement, r²SCAN bound trivalent americium too weakly, by about 0.8 eV for each Am atom, and tetravalent by 0.4. So it can make americium divalent where it really isn't.", "The ground state's moments on americium are the spins alone, without the orbital moments that spin–orbit coupling brings. In trivalent americium, the usual kind, the orbital moment cancels the spin, so americium may really have no moment.", "DFT can miss strong correlation in the 5f bands of americium, so the real states at the Fermi level may be quite different.", "r²SCAN can give a metal moments that are too large, or that the real one lacks, and can choose the wrong order."], "values": {"filled_shells": {"Am 6d": {"electrons_per_atom": 1.9, "centre_eV": -2.91, "lower_mark_eV": -4.9, "upper_mark_eV": -0.7}, "Am 5f": {"electrons_per_atom": 6.6, "centre_eV": -0.49, "lower_mark_eV": -1.3, "upper_mark_eV": -0.2}, "Pt 5d": {"electrons_per_atom": 8.9, "centre_eV": -3.19, "lower_mark_eV": -4.4, "upper_mark_eV": -1.9}}, "states_at_the_fermi_level_per_eV_per_atom": 1.28, "mean_states_per_eV_per_atom_in_ranges_from_the_fermi_level": {"−1.5 to 0 eV": 2.41, "−0.3 to 0 eV": 2.85, "0 to 0.3 eV": 0.63, "0 to 1.5 eV": 0.64}, "shares_at_the_fermi_level_percent": {"Am 5f": 73, "Pt 5d": 13, "Am 6d": 10, "the rest": 5}, "states_at_the_fermi_level_per_eV_per_atom_of_its_element": {"Am 6d": 0.25, "Am 5f": 1.87, "Pt 5d": 0.33}}, "structure": {"cell": {"a": 3.989, "b": 10.956, "c": 4.317}, "sites": [["Am", "4c", 0, 0.1404, 0.25], ["Pt", "4c", 0, 0.415, 0.25]], "relaxed_in": "r²SCAN", "starting_structure": "a guess, made by putting other elements into another crystal's structure, with its cell estimated from like compounds, by learned potentials and a fit to DFT's volumes"}, "ground_state": {"method": "r²SCAN", "program": "our DFT code", "energy_above_hull_meV_per_atom": 0, "magnetic_order": "ferromagnetic"}, "notes_on_the_results": {"notes": ["Within 1.5 eV of the Fermi level the density of states, per eV and atom and averaged over about 0.1 eV, is highest (5.60) at −0.50 eV. It stays above half of that from −0.72 to −0.18 eV. Within 1.5 eV of the Fermi level it is lowest (0.46) at −1.40 eV."]}, "run_times": {"this_property": ["Our DFT code, r²SCAN single point with density of states (4 atoms, 800 k-points, 4,860-point k-mesh for the density of states, spin-polarised): 94 s on 16 vCPUs (Intel Xeon)."]}}